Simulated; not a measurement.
{"formula": "InP4N7", "space_group": "Pmn2_1", "property": "electronic permittivity and Born charges", "method": {"name": "HSE06 perturbation theory, with the ions held, on the structure from r²SCAN", "program": "dft", "known_error": "In our tests of HSE06 on 19 crystals without moments, the electronic permittivity was typically 2% from the measured one, and at worst 35% too low."}, "notes": ["The indices and the reflectance, at normal incidence, hold well below the gap and above the vibrations, and the polarisability is by Clausius and Mossotti's relation. A single permittivity is a mean over directions, and the single index and the reflectance follow from the mean electronic permittivity. The principal indices are listed lowest first, and the birefringence is their spread.", "Tensors have x along a and y in the plane of a and b, and a Born tensor is that of the atom at its site's listed position, with a row for each direction of the field. An element's sites are numbered in the structure's order.", "The structure's stability wasn't tested in HSE06.", "The remaining notes are on the crystal's structure and ground state.", "The gap in r²SCAN is typically 20 to 30% too narrow, by our tests."], "caution": "Some of these results are doubtful; see the notes after them.", "structure": {"cell": {"a": 12.233, "b": 4.982, "c": 4.672}, "sites": [["In", "2a", 0, 0.1729, 0], ["P", "4b", 0.119, 0.673, 0.4816], ["P", "4b", 0.2477, 0.8212, 0.9547], ["N", "2a", 0, 0.7485, 0.3692], ["N", "4b", 0.1345, 0.7532, 0.8101], ["N", "4b", 0.1511, 0.3699, 0.4084], ["N", "4b", 0.2133, 0.8794, 0.3066]], "relaxed_in": "r²SCAN", "starting_structure": "a calculated one from the Alexandria database"}, "values": {"electronic_permittivity": 4.72, "refractive_index": 2.17, "principal_refractive_indices": [2.152, 2.167, 2.201], "birefringence": 0.049, "reflectance_below_the_gap": 0.137, "electronic_polarisability_Å3_per_formula_unit": 18.8, "electronic_permittivity_tensor": [[4.84, 0, 0], [0, 4.7, 0], [0, 0, 4.63]], "born_charges_e": [{"site": "In", "mean": 2.18, "tensor": [[2.06, 0, 0], [0, 2.43, 0.26], [0, 0.3, 2.04]]}, {"site": "P1", "mean": 4.3, "tensor": [[4.49, -0.33, 0.5], [-0.01, 4.42, 0.42], [-0.04, 0.06, 4.0]]}, {"site": "P2", "mean": 3.99, "tensor": [[4.24, -0.44, -0.07], [-0.53, 3.88, 0.19], [0.25, 0.11, 3.84]]}, {"site": "N1", "mean": -2.73, "tensor": [[-4.25, 0, 0], [0, -2.04, 0.35], [0, 0.38, -1.89]]}, {"site": "N2", "mean": -2.63, "tensor": [[-2.7, 0.08, -0.72], [-0.1, -2.16, -0.74], [-0.61, -0.56, -3.04]]}, {"site": "N3", "mean": -2.83, "tensor": [[-2.9, 1.01, -0.25], [1.12, -3.63, -0.3], [-0.09, -0.25, -1.95]]}, {"site": "N4", "mean": -2.55, "tensor": [[-2.03, -0.45, 0.49], [-0.58, -2.71, -0.41], [0.55, -0.14, -2.93]]}]}, "ground_state": {"method": "r²SCAN", "program": "dft", "energy_above_hull_meV_per_atom": 61, "magnetic_order": "none"}, "notes_on_the_results": {"notes": ["Those differ slightly, which adds to the error of any difference between the runs, and can by itself fail a check.", "The field's k-mesh was a little too coarse. So HSE06's response is corrected by two thirds of the change that r²SCAN shows from that mesh to a converged one, since HSE06's electronic permittivity changed by about that share in our tests. Uncorrected, the mean electronic permittivity is 4.68."]}, "run_times": {"this_property": ["HSE06 single point (24 atoms, 12 k-points): 13 s on 16 vCPUs (AMD EPYC).", "HSE06 DFPT permittivity and Born charges with their ground state (24 atoms, 12 k-points): 8.6 min on 16 vCPUs (AMD EPYC).", "r²SCAN DFPT permittivity and Born charges with their ground state (24 atoms, 12 k-points): 35 s on 16 vCPUs (AMD EPYC).", "r²SCAN DFPT permittivity and Born charges with their ground state (24 atoms, 32 k-points, further k-points of its own for the field's response): 20 s on 16 vCPUs (AMD EPYC).", "Together these used 2.6 vCPU-hours."]}}